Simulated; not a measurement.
{"material": "Tl(0001) on MgSiN₂(100) (β-NaFeO₂ structure)", "family": "metal films on covalent crystals", "design": {"metal": "Tl(0001)", "substrate": "MgSiN2(100)"}, "interface": "Tl(0001) on MgSiN₂(100) (β-NaFeO₂ structure)", "metal_structure": "hcp", "model": "A clean film on a clean face, at 0 K. It is strained to a common cell with at least six of its atoms to a layer, and never to a smaller one or a multiple of that, even where the two lattices match, so it usually meets the face at many different sites. The work of adhesion is the work to part them, or twice the metal's surface energy if that is less. The contact angle follows from it by the Young–Dupré equation.", "method": "r²SCAN+rVV10 with PAW at 450 eV, in the DFT code. The learned potential PET-MAD searched for the face's reconstruction and the film's placing, and DFT relaxed the lowest that it found, with the ceramic's lower half held and the film's outer layers rigid. There is no dipole correction. Each material's crystal and surface energy, and an insulator's band edges, were calculated once beforehand, and aren't among this design's timed runs.", "check_against_measurements": {"summary": "This method failed its check. The work of adhesion was compared with published wetting, mostly read at second hand. Nearly all is of liquid drops, whose works were divided by 0.78, the median ratio of the liquids' measured tensions to the calculated surface energies. On 27 pairs, changes were 0.65 J/m² off, where 0.45 was allowed and predicting none gives 0.61, and the values were 0.7 J/m² too high on average, perhaps because the measured faces were oxidised. Changes of metal on one crystal were 0.44 off, against 0.70, and changes of crystal 0.92, against 0.36. The angle was not scored, and the height and the barrier are unchecked. Only six of the listed crystals were compared, and no film of Sb, Bi or a compound.", "properties": {}}, "work_of_adhesion_J_per_m2": 0.86, "work_to_part_J_per_m2": 0.86, "work_to_part_before_sides_relax_J_per_m2": 1.24, "work_to_part_by_PET_MAD_J_per_m2": 0.64, "given_back_as_sides_relax_J_per_m2": {"film": 0.09, "ceramic": 0.29}, "contact_angle_degrees": 33, "metal_surface_energy_J_per_m2": 0.47, "ceramic_surface_energy_mean_of_both_faces_J_per_m2": 2.28, "first_layer_above_highest_ceramic_atom_angstrom": 2.45, "first_layer_to_nearest_ceramic_atom": {"Tl–N": {"least_angstrom": 2.39, "mean_angstrom": 2.95, "film_atoms": 6, "film_atoms_near_the_least": 2, "near_means_within_angstrom": 0.35}, "Tl–Mg": {"least_angstrom": 3.01, "mean_angstrom": 3.37, "film_atoms": 6, "film_atoms_near_the_least": 3, "near_means_within_angstrom": 0.35}, "Tl–Si": {"least_angstrom": 2.79, "mean_angstrom": 3.39, "film_atoms": 6, "film_atoms_near_the_least": 2, "near_means_within_angstrom": 0.35}}, "in_the_top_angstrom_of_a_cell_of_the_bare_face": "3 N, 2 Mg and 2 Si", "area_angstrom2": 64.2, "film_principal_strains": [0.0663, -0.0487], "angle_as_laid_between_film_shortest_in_plane_bond_and_face_shortest_repeat_degrees": 0.0, "k_mesh": [4, 3, 1], "electron_barrier_with_HSE06_edges_eV": 3.19, "ceramic_HSE06_gap_on_its_mesh_eV": 5.58, "barrier_range_over_the_middle_atoms_eV": 0.54, "barrier_definition": "The bulk's HSE06 conduction edge, lined up on the electrostatic potential at the slab's middle atoms, less the slab's r²SCAN+rVV10 Fermi level. The range is the span of those atoms' line-ups. That span is between single sites of a thin, relaxed slab, and isn't the mean's error. In 173 test designs the innermost atoms alone moved the mean by at most about 0.25 eV.", "bulk_HSE06_and_r2SCAN_edges_seconds_on_16_CPUs": 57, "crystals": ["MgSiN₂ is indexed in Pna21, with a = 5.263 Å, b = 6.444 Å, c = 4.979 Å, as DFT relaxed it. It started from the Materials Project's entry mp-3677, which PET-MAD relaxed first."], "structure_relaxed_by_PET_MAD": {"cell_angstrom": [[-6.444, 0.0, 0.0], [0.0, -9.957, 0.0], [0.0, 0.0, 30.958]], "elements": ["N", "N", "Mg", "Mg", "Si", "Si", "N", "N", "N", "N", "Si", "Si", "Mg", "Mg", "N", "N", "N", "N", "Mg", "Mg", "Si", "Si", "N", "N", "N", "N", "Si", "Si", "Mg", "Mg", "N", "N", "N", "N", "Mg", "Mg", "Si", "Si", "N", "N", "N", "N", "Si", "Si", "Mg", "Mg", "N", "N", "N", "N", "Mg", "Mg", "Si", "Si", "N", "N", "N", "N", "Si", "Si", "Mg", "Mg", "N", "N", "Tl", "Tl", "Tl", "Tl", "Tl", "Tl", "Tl", "Tl", "Tl", "Tl", "Tl", "Tl", "Tl", "Tl", "Tl", "Tl", "Tl", "Tl", "Tl", "Tl", "Tl", "Tl", "Tl", "Tl"], "positions_angstrom": [[-5.499, -0.466, 5.5], [-5.499, -5.445, 5.5], [-5.625, -2.476, 5.537], [-5.625, -7.455, 5.537], [-2.481, -2.378, 6.056], [-2.481, -7.356, 6.056], [-2.608, -0.76, 5.852], [-2.608, -5.739, 5.852], [-3.867, -3.265, 6.28], [-3.867, -8.244, 6.28], [-4.124, -5.024, 6.349], [-4.124, -0.045, 6.349], [-0.771, -0.059, 6.391], [-0.771, -5.037, 6.391], [-0.985, -2.954, 6.592], [-0.985, -7.933, 6.592], [-4.21, -0.424, 8.116], [-4.21, -5.403, 8.116], [-4.063, -2.541, 8.281], [-4.063, -7.519, 8.281], [-0.795, -2.474, 8.318], [-0.795, -7.452, 8.318], [-0.62, -0.756, 8.411], [-0.62, -5.734, 8.411], [-5.841, -3.252, 8.925], [-5.841, -8.23, 8.925], [-5.635, -4.978, 9.025], [-5.635, -9.957, 9.025], [-2.43, -0.06, 9.099], [-2.43, -5.038, 9.099], [-2.22, -2.935, 9.228], [-2.22, -7.914, 9.228], [-5.454, -0.443, 10.726], [-5.458, -5.414, 10.739], [-5.666, -2.554, 10.874], [-5.665, -7.521, 10.877], [-2.414, -2.49, 10.932], [-2.416, -7.468, 10.927], [-2.61, -0.761, 11.044], [-2.616, -5.741, 11.039], [-3.843, -3.249, 11.551], [-3.843, -8.228, 11.544], [-4.031, -4.972, 11.653], [-4.035, -9.951, 11.641], [-0.802, -0.058, 11.724], [-0.82, -5.042, 11.749], [-1.002, -2.923, 11.87], [-1.004, -7.895, 11.868], [-4.235, -0.462, 13.347], [-4.216, -5.438, 13.373], [-4.035, -2.559, 13.522], [-3.999, -7.535, 13.519], [-0.861, -2.516, 13.599], [-0.874, -7.507, 13.602], [-0.626, -0.774, 13.697], [-0.673, -5.758, 13.729], [-5.847, -3.278, 14.145], [-5.831, -8.218, 14.139], [-5.675, -4.962, 14.175], [-5.664, -9.898, 14.165], [-2.444, -10.033, 14.318], [-2.448, -4.969, 14.472], [-2.28, -2.907, 14.472], [-2.267, -7.989, 14.466], [-5.551, -3.624, 16.911], [-2.252, -2.098, 16.775], [-5.432, -6.912, 16.677], [-2.265, -5.208, 17.565], [-5.33, -10.284, 16.972], [-2.062, -8.32, 16.854], [-0.763, -3.001, 19.875], [-3.915, -1.301, 19.833], [-0.625, -6.372, 19.981], [-4.058, -4.615, 20.066], [-0.658, -9.665, 19.787], [-3.912, -7.951, 19.754], [-5.36, -2.994, 22.7], [-2.138, -1.335, 22.7], [-5.36, -6.314, 22.7], [-2.138, -4.654, 22.7], [-5.36, -9.633, 22.7], [-2.138, -7.973, 22.7], [-1.064, -2.994, 25.458], [-4.286, -1.335, 25.458], [-1.064, -6.314, 25.458], [-4.286, -4.654, 25.458], [-1.064, -9.633, 25.458], [-4.286, -7.973, 25.458]]}, "structure_relaxed_by_DFT": {"cell_angstrom": [[-6.444, 0.0, 0.0], [0.0, -9.957, 0.0], [0.0, 0.0, 30.958]], "elements": ["N", "N", "Mg", "Mg", "Si", "Si", "N", "N", "N", "N", "Si", "Si", "Mg", "Mg", "N", "N", "N", "N", "Mg", "Mg", "Si", "Si", "N", "N", "N", "N", "Si", "Si", "Mg", "Mg", "N", "N", "N", "N", "Mg", "Mg", "Si", "Si", "N", "N", "N", "N", "Si", "Si", "Mg", "Mg", "N", "N", "N", "N", "Mg", "Mg", "Si", "Si", "N", "N", "N", "N", "Si", "Si", "Mg", "Mg", "N", "N", "Tl", "Tl", "Tl", "Tl", "Tl", "Tl", "Tl", "Tl", "Tl", "Tl", "Tl", "Tl", "Tl", "Tl", "Tl", "Tl", "Tl", "Tl", "Tl", "Tl", "Tl", "Tl", "Tl", "Tl"], "positions_angstrom": [[-5.499, -0.466, 5.5], [-5.499, -5.445, 5.5], [-5.625, -2.476, 5.537], [-5.625, -7.455, 5.537], [-2.481, -2.378, 6.056], [-2.481, -7.356, 6.056], [-2.608, -0.76, 5.852], [-2.608, -5.739, 5.852], [-3.867, -3.265, 6.28], [-3.867, -8.244, 6.28], [-4.124, -5.024, 6.349], [-4.124, -0.045, 6.349], [-0.771, -0.059, 6.391], [-0.771, -5.037, 6.391], [-0.985, -2.954, 6.592], [-0.985, -7.933, 6.592], [-4.21, -0.424, 8.116], [-4.21, -5.403, 8.116], [-4.063, -2.541, 8.281], [-4.063, -7.519, 8.281], [-0.795, -2.474, 8.318], [-0.795, -7.452, 8.318], [-0.62, -0.756, 8.411], [-0.62, -5.734, 8.411], [-5.841, -3.252, 8.925], [-5.841, -8.23, 8.925], [-5.635, -4.978, 9.025], [-5.635, -9.957, 9.025], [-2.43, -0.06, 9.099], [-2.43, -5.038, 9.099], [-2.22, -2.935, 9.228], [-2.22, -7.914, 9.228], [-5.453, -0.445, 10.722], [-5.457, -5.416, 10.733], [-5.66, -2.549, 10.869], [-5.66, -7.52, 10.871], [-2.412, -2.488, 10.932], [-2.416, -7.465, 10.924], [-2.609, -0.758, 11.039], [-2.619, -5.737, 11.032], [-3.842, -3.245, 11.55], [-3.844, -8.224, 11.54], [-4.032, -4.97, 11.649], [-4.034, -9.95, 11.639], [-0.803, -0.05, 11.717], [-0.823, -5.036, 11.727], [-0.994, -2.928, 11.86], [-1.0, -7.899, 11.849], [-4.238, -0.463, 13.333], [-4.218, -5.44, 13.36], [-4.046, -2.547, 13.524], [-4.006, -7.532, 13.519], [-0.859, -2.509, 13.587], [-0.871, -7.505, 13.58], [-0.617, -0.77, 13.676], [-0.677, -5.755, 13.693], [-5.851, -3.285, 14.158], [-5.834, -8.212, 14.133], [-5.68, -4.967, 14.156], [-5.657, -9.895, 14.167], [-2.446, -10.047, 14.32], [-2.444, -4.952, 14.439], [-2.285, -2.892, 14.447], [-2.269, -7.999, 14.431], [-5.421, -3.391, 16.89], [-2.154, -1.946, 16.745], [-5.362, -6.762, 16.625], [-2.109, -5.076, 17.429], [-5.259, -10.124, 16.916], [-2.003, -8.228, 16.799], [-0.86, -3.03, 19.689], [-4.022, -1.374, 19.633], [-0.684, -6.451, 19.768], [-4.138, -4.738, 19.77], [-0.724, -9.735, 19.581], [-3.948, -8.011, 19.455], [-5.352, -3.042, 22.283], [-2.13, -1.382, 22.283], [-5.352, -6.361, 22.283], [-2.13, -4.701, 22.283], [-5.352, -9.68, 22.283], [-2.13, -8.02, 22.283], [-1.056, -3.042, 25.041], [-4.278, -1.382, 25.041], [-1.056, -6.361, 25.041], [-4.278, -4.701, 25.041], [-1.056, -9.68, 25.041], [-4.278, -8.02, 25.041]]}, "run_times": ["search of a film's placings with PET-MAD (88 atoms): 68 s on 16 vCPUs (AMD EPYC).", "r²SCAN+rVV10 relaxation of a slab, 5 runs (24 to 88 atoms): 67 to 545 s each on 16 vCPUs (Intel Xeon).", "r²SCAN+rVV10 levels of a slab (88 atoms): 43 s on 16 vCPUs (AMD EPYC)."]}